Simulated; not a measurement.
{"formula": "Y4Sc", "space_group": "I4/mmm", "property": "Bader charges", "method": {"name": "r²SCAN, with Bader's analysis of the density", "program": "our DFT code", "known_error": "In our tests on over 100 crystals, our DFT code's and VASP's mean charges of an element differed by 0.01 e in the median, and by about 0.3 e at most, in perchlorates, where our DFT code's match a calculation with all the electrons."}, "notes": ["A Bader charge is not an oxidation state: in a salt it's usually smaller, and in an alloy it also counts how the atoms share the space.", "Our own script averages the atoms' charges, and gives any maximum of the density on a bond between two like atoms of a non-metal or metalloid to those atoms.", "The remaining notes are on the crystal's structure and ground state.", "r²SCAN can give a metal moments that are too large, or that the real one lacks, and can choose the wrong order."], "caution": "Some of these results are doubtful; see the notes after them.", "structure": {"cell": {"a": 3.682, "c": 23.338}, "sites": [["Y", "4e", 0, 0, 0.1983], ["Y", "4e", 0, 0, 0.4041], ["Sc", "2a", 0, 0, 0]], "relaxed_in": "r²SCAN", "starting_structure": "a calculated one from the Alexandria database"}, "values": {"mean_charges_e": null}, "ground_state": {"method": "r²SCAN", "program": "our DFT code", "energy_above_hull_meV_per_atom": 68, "magnetic_order": "ferromagnetic"}, "notes_on_the_results": {"notes": ["A run for this analysis departs from the ground state's: the energy differs by over 25 meV per atom and a moment differs by 0.34 μB. So one of the two isn't converged, or they are in different states. For that reason its figures, which follow, don't count as the crystal's values.", "Bader charges, in e, as each element's mean: Sc −0.62.", "The density has maxima away from the nuclei, whose 0.42 electrons per formula unit belong to no atom.", "Some are so faint that a small change of the density could remove them. Y has +0.26 e with them and about +0.16 without, so its charge is not settled.", "The atoms' regions have mean volumes, in Å³, of: Y 30.0 and Sc 34.2. They leave out 3% of the cell, where the density is under 0.001 electrons per bohr³ or belongs to no atom."]}, "run_times": {"this_property": ["Our DFT code, r²SCAN single point with Bader charges, 2 runs (5 atoms, 675 k-points, spin-polarised): 70 to 83 s each on 4 vCPUs (AMD EPYC)."]}}